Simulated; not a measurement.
{"formula": "AuRhSe2", "space_group": "R-3m", "property": "band gap under pressure", "method": {"name": "r²SCAN, from cells of slightly less and more volume with the shape and atoms relaxed, at 0 K", "program": "dft", "known_error": "In our tests of r²SCAN on nine mostly stiff crystals without moments, the gap's dE/d ln V was on average 1.0 eV from the measured one and its dE/dP 7 meV per GPa, though a soft crystal's error per GPa can be many times that."}, "notes": ["The remaining notes are on the crystal's structure and ground state.", "With spin–orbit coupling a gap in r²SCAN is usually too narrow, so it needn't be nearer the real one than the gap without."], "caution": "Some of these results are doubtful; see the notes after them.", "values": {"gap_slope_with_pressure_meV_per_GPa": -13.1, "gap_slope_with_log_volume_eV": 1.14, "least_direct_gap_slope_with_log_volume_eV": 0.38, "hydrostatic_bulk_modulus_GPa": 86.4}, "structure": {"cell": {"a": 3.721, "c": 21.993}, "sites": [["Au", "3a", 0, 0, 0], ["Rh", "3b", 0, 0, 0.5], ["Se", "6c", 0, 0, 0.11]], "relaxed_in": "r²SCAN", "starting_structure": "a calculated one from the Alexandria database"}, "ground_state": {"method": "r²SCAN", "program": "dft", "energy_above_hull_meV_per_atom": 15, "band_gap_eV": 0.35, "band_gap_with_spin_orbit_eV": 0.17, "magnetic_order": "none"}, "notes_on_the_results": {"notes": ["With 1% less and more volume (steps of 0.01 in ln V), and the shape and atoms relaxed, the pressure changes by +0.88 and −0.84 GPa, which is a bulk modulus of 86.4 GPa. Each 1% of volume changes a by 0.47% and c by 0.05%.", "The r²SCAN gap changes by −12 meV when squeezed and by +11 meV when stretched, so dE/d ln V is 1.14 eV and dE/dP is −13.1 meV per GPa.", "The least direct gap changes by −4 meV when squeezed and by +4 meV when stretched, so its dE/d ln V is 0.38 eV and its dE/dP is −4.4 meV per GPa.", "A slope of under 1 eV in the volume is within the method's error, so even its sign is unsure.", "Spin–orbit coupling more than halves the gap in r²SCAN, so these values, which leave it out, may be far off.", "The remaining notes are on the crystal's structure and ground state.", "In r²SCAN, a gap as narrow as this crystal's is often half the real one, or less."]}, "run_times": {"this_property": ["r²SCAN relaxation in a fixed cell, 5 runs (4 atoms, 400 k-points): from 8 s (1 step) to 12 s (3 steps) on 4 vCPUs (AMD EPYC), summing to 48 s.", "r²SCAN single point with band energies, 3 runs (4 atoms, 338 k-points, bands at 39 k-points): 7 to 8 s each on 4 vCPUs (AMD EPYC), summing to 23 s.", "Together these used 4.7 vCPU-minutes."]}}